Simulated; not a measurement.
{"material": "SrHf₀.₂₅Sn₀.₇₅O₃/Ba₀.₅Sr₀.₅TiO₃ on Ba₀.₅Sr₀.₅TiO₃(001)", "family": "junctions of perovskite oxides", "design": {"substrate": "Ba0.5Sr0.5TiO3", "face": "001", "first": "SrHf0.25Sn0.75O3", "second": "Ba0.5Sr0.5TiO3"}, "junction": "SrHf₀.₂₅Sn₀.₇₅O₃/Ba₀.₅Sr₀.₅TiO₃ on Ba₀.₅Sr₀.₅TiO₃(001)", "structure": "perovskite", "substrate": "Ba₀.₅Sr₀.₅TiO₃", "face": "(001)", "method": {"program": "dft", "version": "0.2.0 for most permittivities and relaxations of superlattices", "settings": "PAW at 520 eV. Each layer is relaxed in r²SCAN as a strained bulk crystal. Its band edges are those of a dielectric-dependent hybrid, which is PBE0 with its share of exact exchange set once to the inverse of the layer's electronic permittivity in r²SCAN. r²SCAN adds the shifts from a finer k-mesh and from spin–orbit coupling. The potentials at the atoms of an r²SCAN superlattice line up the two layers, whose middles are held while the interfaces relax, and the barriers are the mean of its two interfaces'."}, "check_against_measurements": {"summary": "The barrier for holes was compared with five measured junctions (Schafranek et al., 2011; Treske et al., 2015; Baniecki et al., 2017; Kim et al., 2019; Hoffmann et al., 2026), which are too few for a verdict. Two of the five are photoemission values that their authors think 0.3 and 0.4 eV too small, and two more junctions were left out since laboratories disagree. Its mean error was 0.58 eV in a value, more than the measured values' mean size of 0.34 eV, and 0.43 eV in a change between two junctions, which beats predicting no change (0.73 eV) only through one of the five. Two barriers calculated as 1.1 eV were measured as 0.16 and 0.30 eV, and one calculated as −0.54 eV as 0.15 eV. HSE06, which hadn't been chosen beforehand, did better on the same five, with 0.37 eV in a value and 0.16 eV in a change. The barrier for electrons did worse than predicting no change, with a mean error of 1.2 eV on six junctions, whose values were derived from valence offsets and gaps, or from tunnelling fits that their authors call underestimates (Kim et al., 2017 and 2019; Cho et al., 2021). Alloys and the gaps are unchecked.", "properties": {"barrier for holes": {"bar": "missed, with too few cases, an error in a change of 0.43 eV, against a bar of 0.35 and 0.73 for predicting no change, and an error in a value of 0.58 eV, against a bar of 0.17", "least_change_taken_as_resolved": "0.75 eV"}}, "failed": {"barrier for electrons": "an error in a change of 0.83 eV, against a bar of 0.13 and 0.27 for predicting no change"}}, "warnings": "An alloy is one small ordered cell, the interfaces are undoped, and the atoms don't vibrate. Whether a layer could be grown, or would relax its strain, separate or take another structure, is untested. Each bulk layer keeps a centre of inversion, so a ferroelectric is calculated unpolarised. The superlattice's free planes can polarise. In five junctions with a titanate, barring their moves in the plane changed the r²SCAN line-up by up to 0.05 eV. Relaxed in the DFT code's r²SCAN, eleven alloys' lattice constants lay from 0.1% below to 0.8% above the interpolated ones, so an alloy's strains can be out by that much. Two B cations in equal amounts are in rock-salt order, whose gap may be far from a random alloy's. The layers share an AO plane at one interface and a BO₂ plane at the other, and the barriers are the mean of the two. Those planes leave no charge even where the cations' valences differ, so any electron gas is left out.", "definitions": "The barrier for electrons is the second layer's conduction edge less the first's, and that for holes is the first's valence edge less the second's. Of the four methods, the last is the result, and the only one that the check against measurements speaks of. The substrate only sets the lattice in the plane. Strain is positive under tension, against a lattice that in an alloy is interpolated linearly between calculated ones.", "barriers_from_the_first_layer_into_the_second_eV": {"r²SCAN": {"electrons": -1.233, "holes": -0.435}, "HSE06": {"electrons": -1.055, "holes": -0.515}, "dielectric-dependent hybrid": {"electrons": -1.324, "holes": -1.009}, "that hybrid with spin–orbit coupling": {"electrons": -1.338, "holes": -1.016}}, "calculated_alignment": "straddling (type I)", "layers": [{"material": "SrHf₀.₂₅Sn₀.₇₅O₃", "is_an_ordered_model_of_an_alloy": true, "strains_along_the_cell_vectors_in_the_plane_percent": [-2.63, -2.63], "principal_strains_in_the_plane_percent": [-2.63, -2.63], "strain_along_the_growth_percent": 2.74, "mean_bonds_A": {"Hf–O": 2.055, "Sn–O": 2.042}, "mean_B_O_B_angles_degrees": {"in the plane": 154.1, "across the plane": 179.8}, "electronic_permittivity_r2scan": 3.92, "share_of_exact_exchange": 0.255, "orbitals_of_the_edges_r2scan": {"valence": {"O 2p": 0.985, "Sn 4d": 0.006, "Sr 4p": 0.008}, "conduction": {"O 2s": 0.251, "O 2p": 0.17, "Hf 6s": 0.029, "Sn 5s": 0.422, "Sr 4s": 0.009, "Sr 5s": 0.112}}, "gap_eV": {"r²SCAN": 3.881, "HSE06": 4.845, "dielectric-dependent hybrid": 5.634, "that hybrid with spin–orbit coupling": 5.639}, "structure_before_relaxing_A": {"symbols": ["O", "O", "O", "O", "O", "O", "O", "O", "O", "O", "O", "O", "Hf", "Sn", "Sn", "Sn", "Sr", "Sr", "Sr", "Sr"], "cell": [[5.586, 0.0, 0.0], [0.0, 5.586, 0.0], [0.0, 0.0, 8.244899]], "positions": [[1.25685, 1.53615, -0.206106], [4.04985, 1.25685, 0.206106], [1.53615, 4.32915, -0.206106], [4.32915, 4.04985, 0.206106], [0.279323, 0.0, 2.061225], [2.513677, 2.793, 2.061225], [1.53615, 1.25685, 4.328555], [4.32915, 1.53615, 3.916344], [1.25685, 4.04985, 4.328555], [4.04985, 4.32915, 3.916344], [-0.279323, 0.0, 6.183674], [3.072323, 2.793, 6.183674], [0.0, 0.0, 0.0], [2.793, 2.793, 0.0], [0.0, 0.0, 4.12245], [2.793, 2.793, 4.12245], [2.793, 0.0, 2.061225], [0.0, 2.793, 2.061225], [2.793, 0.0, 6.183674], [0.0, 2.793, 6.183674]]}, "structure_after_relaxing_A": {"symbols": ["O", "O", "O", "O", "O", "O", "O", "O", "O", "O", "O", "O", "Hf", "Sn", "Sn", "Sn", "Sr", "Sr", "Sr", "Sr"], "cell": [[5.586, 0.0, 0.0], [0.0, 5.586, 0.0], [9.7e-05, -0.001042, 8.336709]], "positions": [[1.082362, 1.725636, 8.334121], [3.859312, 1.082254, 0.002726], [1.726785, 4.502704, 8.333983], [4.503734, 3.859322, 0.002588], [0.004187, -0.000386, 2.090706], [2.788428, 2.792905, 2.09178], [1.715296, 1.077235, 4.171099], [4.508301, 1.714744, 4.165362], [1.077796, 3.870214, 4.171347], [3.870801, 4.507723, 4.16561], [5.581909, -0.000656, 6.246003], [2.797668, 2.792052, 6.24493], [-0.0, -0.0, 0.0], [2.793, 2.793, 0.0], [4.8e-05, -0.000521, 4.168355], [2.793048, 2.792479, 4.168355], [2.792028, -0.000124, 2.094163], [0.000933, 2.792952, 2.093989], [2.794069, -0.000918, 6.242546], [-0.000836, 2.792005, 6.24272]]}}, {"material": "Ba₀.₅Sr₀.₅TiO₃", "is_an_ordered_model_of_an_alloy": true, "strains_along_the_cell_vectors_in_the_plane_percent": [0.0, 0.0], "principal_strains_in_the_plane_percent": [-0.0, -0.0], "strain_along_the_growth_percent": -0.02, "mean_bonds_A": {"Ti–O": 1.975}, "mean_B_O_B_angles_degrees": {"in the plane": 178.2, "across the plane": 180.0}, "electronic_permittivity_r2scan": 5.85, "share_of_exact_exchange": 0.171, "orbitals_of_the_edges_r2scan": {"valence": {"O 2p": 0.999}, "conduction": {"Ti 3d": 0.999}}, "gap_eV": {"r²SCAN": 2.213, "HSE06": 3.275, "dielectric-dependent hybrid": 3.302, "that hybrid with spin–orbit coupling": 3.286}, "structure_before_relaxing_A": {"symbols": ["O", "O", "O", "O", "O", "O", "O", "O", "O", "O", "O", "O", "Ti", "Ti", "Ti", "Ti", "Ba", "Sr", "Ba", "Sr"], "cell": [[5.586, 0.0, 0.0], [0.0, 5.586, 0.0], [0.0, 0.0, 7.9]], "positions": [[1.25685, 1.53615, -0.197495], [4.04985, 1.25685, 0.197495], [1.53615, 4.32915, -0.197495], [4.32915, 4.04985, 0.197495], [0.279307, 0.0, 1.975], [2.513693, 2.793, 1.975], [1.25685, 1.53615, 4.147495], [4.04985, 1.25685, 3.752505], [1.53615, 4.32915, 4.147495], [4.32915, 4.04985, 3.752505], [-0.279307, 0.0, 5.925], [3.072307, 2.793, 5.925], [0.0, 0.0, 0.0], [2.793, 2.793, 0.0], [0.0, 0.0, 3.95], [2.793, 2.793, 3.95], [2.793, 0.0, 1.975], [0.0, 2.793, 1.975], [2.793, 0.0, 5.925], [0.0, 2.793, 5.925]]}, "structure_after_relaxing_A": {"symbols": ["O", "O", "O", "O", "O", "O", "O", "O", "O", "O", "O", "O", "Ti", "Ti", "Ti", "Ti", "Ba", "Sr", "Ba", "Sr"], "cell": [[5.586, 0.0, 0.0], [0.0, 5.586, 0.0], [0.0, 0.0, 7.898296]], "positions": [[1.375028, 1.418006, 7.898141], [4.211375, 1.418339, 0.000289], [1.374625, 4.167661, 7.898007], [4.210972, 4.167994, 0.000155], [0.000126, -0.000227, 1.974574], [2.79262, 2.793185, 1.974574], [1.375028, 1.418006, 3.949303], [4.211375, 1.418339, 3.948859], [1.374625, 4.167661, 3.949437], [4.210972, 4.167994, 3.948993], [5.585874, 0.000227, 5.923722], [2.79338, 2.792815, 5.923722], [-0.0, -0.0, 0.0], [2.793, 2.793, 0.0], [-0.0, -0.0, 3.949148], [2.793, 2.793, 3.949148], [2.792958, -7.7e-05, 1.974574], [1.8e-05, 2.792976, 1.974574], [2.793042, 7.7e-05, 5.923722], [-1.8e-05, 2.793024, 5.923722]]}}], "superlattice": {"thicknesses_A": {"Ba₀.₅Sr₀.₅TiO₃": 21.7, "SrHf₀.₂₅Sn₀.₇₅O₃": 27.1}, "atoms_held": [1, 3, 6, 8, 11, 14, 17, 20, 23, 26, 29, 31, 34, 36, 39, 42, 45, 48, 51, 53, 56, 59, 63, 66, 70, 73, 76, 79, 82, 85, 89, 92, 95, 98, 102, 105, 108, 111, 115, 118], "structure_before_relaxing_A": {"symbols": ["O", "O", "O", "O", "O", "O", "O", "O", "O", "O", "O", "O", "O", "O", "O", "O", "O", "O", "O", "O", "O", "O", "O", "O", "O", "O", "O", "O", "O", "O", "O", "O", "O", "Ti", "Ti", "Ti", "Ti", "Ti", "Ti", "Ti", "Ti", "Ti", "Ti", "Ti", "Ba", "Ba", "Ba", "Sr", "Sr", "Sr", "Ba", "Ba", "Sr", "Sr", "Sr", "O", "O", "O", "O", "O", "O", "O", "O", "O", "O", "O", "O", "O", "O", "O", "O", "O", "O", "O", "O", "O", "O", "O", "O", "O", "O", "O", "O", "O", "O", "O", "O", "O", "O", "O", "O", "O", "O", "O", "Hf", "Hf", "Hf", "Sn", "Sn", "Sn", "Sn", "Sn", "Sn", "Sn", "Sn", "Sn", "Sn", "Sr", "Sr", "Sr", "Sr", "Sr", "Sr", "Sr", "Sr", "Sr", "Sr", "Sr", "Sr", "Sr"], "cell": [[5.586, 0.0, 0.0], [0.0, 5.586, 0.0], [0.000315, -0.003386, 48.814618]], "positions": [[1.375343, 1.41462, 48.814463], [1.375028, 1.418006, 7.898141], [1.375028, 1.418006, 15.796437], [4.211375, 1.418339, 7.898585], [4.211375, 1.418339, 15.796881], [1.37494, 4.164274, 48.814329], [1.374625, 4.167661, 7.898007], [1.374625, 4.167661, 15.796303], [4.210972, 4.167994, 7.898451], [4.210972, 4.167994, 15.796747], [0.000126, 5.585773, 1.974574], [0.000126, -0.000227, 9.87287], [0.000126, -0.000227, 17.771166], [2.79262, 2.793185, 1.974574], [2.79262, 2.793185, 9.87287], [2.79262, 2.793185, 17.771166], [1.375028, 1.418006, 3.949303], [1.375028, 1.418006, 11.847599], [1.375028, 1.418006, 19.745895], [4.211375, 1.418339, 3.948859], [4.211375, 1.418339, 11.847155], [4.211375, 1.418339, 19.745451], [1.374625, 4.167661, 3.949437], [1.374625, 4.167661, 11.847733], [1.374625, 4.167661, 19.746029], [4.210972, 4.167994, 3.948993], [4.210972, 4.167994, 11.847289], [4.210972, 4.167994, 19.745585], [5.585874, 0.000227, 5.923722], [5.585874, 0.000227, 13.822018], [2.79338, 2.792815, 5.923722], [2.79338, 2.792815, 13.822018], [2.79338, 2.792815, 21.720314], [0.0, 0.0, -0.0], [5.586, 0.0, 7.898296], [5.586, 0.0, 15.796592], [2.793, 2.793, 7.898296], [2.793, 2.793, 15.796592], [5.586, 0.0, 3.949148], [5.586, 0.0, 11.847444], [5.586, 0.0, 19.74574], [2.793, 2.793, 3.949148], [2.793, 2.793, 11.847444], [2.793, 2.793, 19.74574], [2.792958, -7.7e-05, 1.974574], [2.792958, -7.7e-05, 9.87287], [2.792958, -7.7e-05, 17.771166], [1.8e-05, 2.792976, 1.974574], [5.586018, 2.792976, 9.87287], [5.586018, 2.792976, 17.771166], [2.793042, 7.7e-05, 5.923722], [2.793042, 7.7e-05, 13.822018], [5.585982, 2.793024, 5.923722], [5.585982, 2.793024, 13.822018], [5.585982, 2.793024, 21.720314], [1.082289, 1.726418, 23.801903], [1.082386, 1.725376, 32.138612], [1.082483, 1.724334, 40.475321], [3.859336, 1.081994, 23.807217], [3.859433, 1.080952, 32.143926], [3.85953, 1.07991, 40.480635], [3.859312, 1.082254, 0.002726], [1.726712, 4.503486, 23.801765], [1.726809, 4.502444, 32.138474], [1.726906, 4.501402, 40.475183], [4.503758, 3.859062, 23.807079], [4.503855, 3.85802, 32.143788], [4.503952, 3.856978, 40.480497], [4.503734, 3.859322, 0.002588], [0.004211, -0.000646, 25.895197], [0.004308, -0.001688, 34.231906], [0.004405, -0.00273, 42.568615], [2.788452, 2.792645, 25.896271], [2.788549, 2.791603, 34.23298], [2.788646, 2.790561, 42.569689], [1.71532, 1.076975, 27.97559], [1.715417, 1.075933, 36.312299], [1.715514, 1.074891, 44.649008], [4.508325, 1.714484, 27.969853], [4.508422, 1.713442, 36.306562], [4.508519, 1.7124, 44.643271], [1.07782, 3.869954, 27.975838], [1.077917, 3.868912, 36.312547], [1.078014, 3.86787, 44.649256], [3.870825, 4.507463, 27.970101], [3.870922, 4.506421, 36.30681], [3.871019, 4.505379, 44.643519], [5.581836, 0.000126, 21.713785], [5.581933, -0.000916, 30.050494], [5.58203, -0.001958, 38.387203], [5.582127, -0.003, 46.723912], [2.797692, 2.791792, 30.049421], [2.797789, 2.79075, 38.38613], [2.797886, 2.789708, 46.722839], [5.586024, -0.00026, 23.804491], [5.586121, -0.001302, 32.1412], [5.586218, -0.002344, 40.477909], [2.793024, 2.79274, 23.804491], [2.793121, 2.791698, 32.1412], [2.793218, 2.790656, 40.477909], [2.793, 2.793, -0.0], [5.586072, -0.000781, 27.972846], [5.586169, -0.001823, 36.309555], [5.586266, -0.002865, 44.646264], [2.793072, 2.792219, 27.972846], [2.793169, 2.791177, 36.309555], [2.793266, 2.790135, 44.646264], [2.792052, -0.000384, 25.898654], [2.792149, -0.001426, 34.235363], [2.792246, -0.002468, 42.572072], [0.000957, 2.792692, 25.89848], [0.001054, 2.79165, 34.235189], [0.001151, 2.790608, 42.571898], [2.793996, -0.000136, 21.710328], [2.794093, -0.001178, 30.047037], [2.79419, -0.00222, 38.383746], [2.794287, 5.582738, 46.720455], [5.585188, 2.791745, 30.047211], [5.585285, 2.790703, 38.38392], [5.585382, 2.789661, 46.720629]]}, "structure_after_relaxing_A": {"symbols": ["O", "O", "O", "O", "O", "O", "O", "O", "O", "O", "O", "O", "O", "O", "O", "O", "O", "O", "O", "O", "O", "O", "O", "O", "O", "O", "O", "O", "O", "O", "O", "O", "O", "Ti", "Ti", "Ti", "Ti", "Ti", "Ti", "Ti", "Ti", "Ti", "Ti", "Ti", "Ba", "Ba", "Ba", "Sr", "Sr", "Sr", "Ba", "Ba", "Sr", "Sr", "Sr", "O", "O", "O", "O", "O", "O", "O", "O", "O", "O", "O", "O", "O", "O", "O", "O", "O", "O", "O", "O", "O", "O", "O", "O", "O", "O", "O", "O", "O", "O", "O", "O", "O", "O", "O", "O", "O", "O", "O", "Hf", "Hf", "Hf", "Sn", "Sn", "Sn", "Sn", "Sn", "Sn", "Sn", "Sn", "Sn", "Sn", "Sr", "Sr", "Sr", "Sr", "Sr", "Sr", "Sr", "Sr", "Sr", "Sr", "Sr", "Sr", "Sr"], "cell": [[5.586, 0.0, 0.0], [0.0, 5.586, 0.0], [0.000315, -0.003386, 48.814618]], "positions": [[1.193508, 1.525369, 48.759519], [1.375028, 1.418006, 7.898141], [1.373114, 1.420035, 15.799916], [4.211375, 1.418339, 7.898585], [4.210233, 1.417309, 15.80087], [1.507809, 4.367477, 48.69305], [1.374625, 4.167661, 7.898007], [1.375933, 4.168237, 15.800012], [4.210972, 4.167994, 7.898451], [4.213146, 4.165232, 15.800949], [-0.000223, 5.583393, 1.96149], [0.000126, -0.000227, 9.87287], [0.001039, -0.00076, 17.773229], [2.793089, 2.79117, 1.992381], [2.79262, 2.793185, 9.87287], [2.791752, 2.792384, 17.778189], [1.381984, 1.404151, 3.947871], [1.375028, 1.418006, 11.847599], [1.406873, 1.382232, 19.773382], [4.22198, 1.42591, 3.947739], [4.211375, 1.418339, 11.847155], [4.222482, 1.427705, 19.763371], [1.364259, 4.153472, 3.949065], [1.374625, 4.167661, 11.847733], [1.362506, 4.157064, 19.765809], [4.197695, 4.173099, 3.949312], [4.210972, 4.167994, 11.847289], [4.177542, 4.200932, 19.772137], [5.585512, 7.9e-05, 5.927546], [5.585874, 0.000227, 13.822018], [2.792638, 2.791461, 5.919682], [2.79338, 2.792815, 13.822018], [2.794177, 2.790918, 21.701112], [-7.5e-05, -0.001625, -0.101673], [5.586, 0.0, 7.898296], [5.586604, -0.000517, 15.801079], [2.793, 2.793, 7.898296], [2.79339, 2.792439, 15.802235], [5.590342, 0.00995, 3.921148], [5.586, -0.0, 11.847444], [5.588684, -0.000181, 19.761137], [2.797741, 2.801708, 3.963684], [2.793, 2.793, 11.847444], [2.795662, 2.79263, 19.768964], [2.793812, 0.000607, 1.972216], [2.792958, -7.7e-05, 9.87287], [2.793794, -0.000653, 17.776647], [0.001842, 2.796103, 2.02079], [5.586018, 2.792976, 9.87287], [5.58672, 2.792269, 17.757303], [2.793407, 0.000161, 5.924266], [2.793042, 7.7e-05, 13.822018], [5.586796, 2.793223, 5.932401], [5.585982, 2.793024, 13.822018], [5.58656, 2.792263, 21.643036], [1.079178, 1.729611, 23.783837], [1.082386, 1.725376, 32.138612], [1.082321, 1.723068, 40.479067], [3.855034, 1.076976, 23.786018], [3.859433, 1.080952, 32.143926], [3.858619, 1.078147, 40.481147], [4.078478, 1.212058, -0.124081], [1.732073, 4.508156, 23.783226], [1.726809, 4.502444, 32.138474], [1.726798, 4.500012, 40.477482], [4.507858, 3.855066, 23.786291], [4.503855, 3.85802, 32.143788], [4.50406, 3.855002, 40.481608], [4.392248, 4.054042, -0.053967], [0.002165, -0.001, 25.888176], [0.004308, -0.001688, 34.231906], [9.3e-05, -0.005268, 42.573569], [2.790686, 2.793231, 25.887699], [2.788549, 2.791603, 34.23298], [2.790555, 2.788807, 42.569611], [1.716523, 1.075748, 27.967783], [1.715417, 1.075933, 36.312299], [1.718588, 1.06653, 44.652468], [4.509554, 1.715734, 27.964189], [4.508422, 1.713442, 36.306562], [4.511892, 1.712606, 44.656827], [1.076528, 3.868414, 27.96833], [1.077917, 3.868912, 36.312547], [1.071944, 3.861453, 44.657216], [3.86922, 4.508747, 27.965416], [3.870922, 4.506421, 36.30681], [3.866257, 4.507925, 44.652901], [5.584018, -0.001217, 21.703329], [5.583219, -0.000451, 30.047311], [5.58203, -0.001958, 38.387203], [5.584334, -0.008871, 46.746376], [2.797142, 2.791531, 30.046333], [2.797789, 2.79075, 38.38613], [2.790571, 2.7836, 46.701501], [5.586404, -0.00058, 23.796991], [5.586121, -0.001302, 32.1412], [5.585887, -0.003742, 40.481486], [2.793306, 2.792439, 23.795619], [2.793121, 2.791698, 32.1412], [2.793169, 2.789266, 40.476646], [2.793007, 2.791957, -0.067077], [5.586031, -0.00109, 27.967493], [5.586169, -0.001823, 36.309555], [5.585592, -0.005357, 44.656948], [2.793203, 2.792045, 27.967233], [2.793169, 2.791177, 36.309555], [2.792303, 2.787834, 44.638511], [2.793439, -0.000317, 25.886394], [2.792149, -0.001426, 34.235363], [2.792672, -0.004766, 42.574897], [0.000828, 2.793281, 25.885686], [0.001054, 2.79165, 34.235189], [-0.000166, 2.787528, 42.578699], [2.793588, -0.000342, 21.657366], [2.793669, -0.000847, 30.043601], [2.79419, -0.00222, 38.383746], [2.792757, 5.584056, 46.740465], [5.585683, 2.791456, 30.04345], [5.585285, 2.790703, 38.38392], [5.584973, 2.788074, 46.772358]]}}, "run_times": ["r²SCAN relaxation of a strained layer in the DFT code, 4 runs (20 atoms): 30 to 106 s each on 16 vCPUs (Intel Xeon).", "r²SCAN bands and permittivity of a strained layer in the DFT code, 2 runs (20 atoms): 57 to 196 s each on 16 vCPUs (AMD EPYC, Intel Xeon).", "r²SCAN, HSE06, dielectric-dependent hybrid and spin–orbit levels of a strained layer in the DFT code, 2 runs (20 atoms): 173 to 268 s each on 16 vCPUs (AMD EPYC, Intel Xeon).", "r²SCAN relaxation of the superlattice (120 atoms): 444 s on 16 vCPUs (Intel Xeon)."]}